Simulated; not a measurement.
{"formula": "YIrP", "space_group": "P6_3/mmc", "property": "electric field gradients and quadrupole couplings", "method": {"name": "r²SCAN", "program": "dft", "known_error": "These runs use's own PAW data, which differ from the ground state's."}, "notes": ["The gradients are for atoms at rest. Vzz is the tensor's principal value of largest size. A coupling is the size of eQVzz/h, for the isotope's tabulated quadrupole moment Q (Stone, IAEA, INDC(NDS)-0833, 2021).", "Spin–orbit coupling is left out, which can move the gradients at and beside Ir. In our tests it moved some heavy elements' by next to nothing, and Bi's in Bi₂Se₃ by over half."], "caution": "Some of these results are doubtful; see the notes after them.", "structure": {"cell": {"a": 3.988, "c": 8.223}, "sites": [["Y", "2a", 0, 0, 0], ["Ir", "2c", "1/3", "2/3", 0.25], ["P", "2d", "1/3", "2/3", 0.75]], "relaxed_in": "r²SCAN", "starting_structure": "a calculated one from the Alexandria database"}, "values": {"sites": {"Y": {"Vzz_1e21_V_per_m2": -1.94, "asymmetry": 0.0}, "Ir": {"Vzz_1e21_V_per_m2": 17.7, "asymmetry": 0.0, "Vzz_axis": "along c", "isotope": "191Ir", "quadrupole_coupling_size_MHz": 350, "highest_NQR_line_MHz": 175}, "P": {"Vzz_1e21_V_per_m2": 2.0, "asymmetry": 0.0}}}, "ground_state": {"method": "r²SCAN", "program": "dft", "energy_above_hull_meV_per_atom": 41, "magnetic_order": "none"}, "notes_on_the_results": {"notes": ["By Löwdin's projections in the DFT code, Ir's d orbitals hold 8.14 electrons, and dxy + dx²−y² − (dxz + dyz)/2 − dz² is −0.15, with z along the axis of Vzz. These counts move charge from anions to cations, so they compare only between sites with like neighbours, and to about 0.03 electron. A positive imbalance makes Vzz more positive, but uneven p orbitals, which aren't counted, often outweigh it.", "The gradient at Ir is less sure than the known error says.", "At Y and P, a coarser mesh of k-points may change the gradient by up to a quarter, or by 0.04 × 10²¹ V/m² where it is small.", "The remaining notes are on the crystal's structure and ground state.", "The crystal lies 41 meV per atom above another structure of this formula, one from Alexandria in space group P2_13."]}, "run_times": {"this_property": ["r²SCAN single point with electric field gradients (6 atoms, 4,410 k-points): 19 s on 4 vCPUs (Intel Xeon).", "r²SCAN single point with electric field gradients on a coarser k-mesh as a check (6 atoms, 2,048 k-points): 8 s on 4 vCPUs (Intel Xeon).", "r²SCAN single point (6 atoms, 882 k-points): 16 s on 4 vCPUs (Intel Xeon).", "Together these used 2.9 vCPU-minutes."]}}